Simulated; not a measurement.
{"formula": "KSi2P3", "space_group": "C2/c", "property": "point defect", "of": {"defect": "Dy on K's site", "site": ["K", "8f", 0.1703, 0.4371, 0.432]}, "method": {"name": "HSE06 supercell at one k-point, with the atoms held where r²SCAN left them after a search in PBEsol, and corrected for its size, with the 4f electrons of Dy held in the core, as many as Dy³⁺ has", "program": "VASP 6.6.1, with our DFT code for the band gap and the permittivities, and pydefect 0.10.1 for the correction", "known_error": "This sort of defect wasn't checked systematically, but donors' levels deeper than 0.1 eV were 0.3 eV from measured ones on average, and anion vacancies' 0.5 eV; any level at which the 4f shell of Dy gains or loses an electron is missing, and so is any charge that needs one."}, "notes": ["Charges from +2 to 0 were calculated, in a supercell of 96 atoms whose images lie 10.2 Å apart. There, at one mean-value k-point, away from Γ, VASP relaxed twelve defect structures with PBEsol, and then, with r²SCAN, the best at each charge that the defect held. A relaxation stops, often at its first step in the second functional, once it is predicted to gain under 4 meV more in the first or 8 meV in the second, and that gain is counted. One that runs out of steps may have up to 50 meV left. The size correction (after Kumagai and Oba) uses a static permittivity of 8.9 to 11.3 by axis. Of two sites it is on the one that is lowest at a charge of +2, by 0.18 eV in PBEsol. Its other charges were started only there, and on another site its levels may differ.", "Only the nearest neighbours are listed, so longer bonds may be left out.", "The remaining notes are on the crystal's structure and ground state.", "The gap in r²SCAN is typically 20 to 30% too narrow, by our tests."], "caution": "Some of these results are doubtful; see the notes after them.", "structure": {"cell": {"a": 10.17, "b": 10.169, "c": 21.15, "beta": 96.91}, "sites": [["K", "8f", 0.0791, 0.1877, 0.0678], ["K", "8f", 0.1703, 0.4371, 0.432], ["Si", "4e", 0, 0.0605, 0.25], ["Si", "4e", 0, 0.5643, 0.25], ["Si", "8f", 0.0311, 0.1876, 0.874], ["Si", "8f", 0.2191, 0.4376, 0.6265], ["Si", "8f", 0.2481, 0.1876, 0.75], ["P", "8f", 0.0786, 0.3129, 0.5637], ["P", "8f", 0.1019, 0.4306, 0.185], ["P", "8f", 0.1155, 0.0554, 0.6838], ["P", "8f", 0.1345, 0.1942, 0.3151], ["P", "8f", 0.1487, 0.3197, 0.8162], ["P", "8f", 0.1719, 0.0624, 0.9364]], "relaxed_in": "r²SCAN", "starting_structure": "a measured one from the Crystallography Open Database"}, "values": {"host_band_gap_eV": 1.68, "stable_charges": [2, 1, 0], "further_charges_may_be_stable": true, "transition_levels": [{"charges": "+2/+1", "above_valence_band_eV": 1.48, "below_conduction_band_eV": 0.21}, {"charges": "+1/0", "above_valence_band_eV": null, "below_conduction_band_eV": null}]}, "ground_state": {"method": "r²SCAN", "program": "our DFT code", "energy_above_hull_meV_per_atom": 0, "magnetic_order": "none"}, "notes_on_the_results": {"notes": ["VASP then ran HSE06 on three of the defect's structures and on the perfect cell, with the atoms held. Those are the states that were stable in r²SCAN or might become so, and the hybrid hasn't tested any other charge. The valence-band top is the perfect cell's highest level, moved by r²SCAN's step from its k-point to the true top, and the gap of 1.7 eV is HSE06's by our DFT code.", "A carrier is widely spread in the hybrid. In so small a cell its exchange with itself and the size correction then make its level too deep, so that isn't settled.", "As the Fermi level rises through the gap, the defect's charge goes from +2 to +1, then 0. (+2/+1) lies 1.48 eV above the valence-band top and 0.21 eV below the conduction-band bottom. (+1/0) isn't settled, and came out 1.64 eV above the valence-band top and 0.04 eV below the conduction-band bottom. No negative state was found to be stable in the gap.", "Counting from the valence-band top, the study from r²SCAN's energies, in the same gap, has (+2/+1) at 1.62 eV; (+1/0) not settled.", "At a charge of +2, it has 4 P at 2.78 to 3.14 Å and 2 K at 3.75 Å, where K had 8 P at 3.29 to 3.60 Å and 2 K at 3.60 Å (of which 4 P are now 3.68 to 3.73 Å away), and lies 0.4 Å off the site. At a charge of +1, with one unpaired electron and 53% of the atoms' spin on one Dy, it has 6 P at 2.96 to 3.14 Å, 2 Si at 3.56 Å and 2 K at 3.77 Å, where K had 8 P at 3.29 to 3.60 Å and 2 K at 3.60 Å (of which 2 P are now 3.84 Å away), and lies 0.7 Å off the site. At a charge of 0, it has 6 P at 2.94 to 3.16 Å, 2 Si at 3.44 Å and 2 K at 3.76 Å, where K had 8 P at 3.29 to 3.60 Å and 2 K at 3.60 Å (of which 2 P are now 3.97 Å away), and lies 0.9 Å off the site.", "At a charge of 0 a carrier has a wide orbital, which in so small a cell gains up to 0.06 eV too much by exchange with itself, so it may be bound that much less.", "The 4f electrons of Dy are held in the core, so any band edge, level or trapping that they would bring is left out. No run was made at a negative charge, since the search stops where PBEsol shows no level of the defect's own for more electrons, so such a state isn't ruled out."]}, "run_times": {"this_property": ["Our DFT code, r²SCAN single point (48 atoms, 15 k-points): 9 s on 16 vCPUs (AMD EPYC).", "Our DFT code, HSE06 single point with band energies (48 atoms, 9 k-points, bands at 1 k-point): 3.2 min on 32 vCPUs (Intel Xeon).", "Our DFT code, r²SCAN single point with band energies (48 atoms, 18 k-points, bands at 4 k-points): 28 s on 4 vCPUs (Intel Xeon 6975P-C).", "Our DFT code, r²SCAN DFPT Γ-point phonons, permittivity and Born charges with their ground state (48 atoms, 24 k-points, further k-points of its own for the field's response): 5.1 min on 16 vCPUs (AMD EPYC).", "pydefect, finite-size charge corrections, 13 runs: 2 to 4 s each on 4 vCPUs, summing to 30 s.", "Its runs, timed or not, include those on the perfect crystal, and the semilocal search for the defect's structures."]}}